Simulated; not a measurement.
{"what": "The passage of one Ni atom through monolayer 1H-WSe₂ with one Se vacancy in the upper face.", "series": ["Metals through monolayer 1H-WSe₂ with one Se vacancy in the upper face (the metal changes)", "Ni through openings in monolayer 1H-WSe₂ (the opening changes)", "Ni through sheets with one chalcogen vacancy in the upper face (the sheet changes)"], "method": "Plane-wave PAW DFT in our DFT code, with a smooth cutoff about 480 eV, Gaussian smearing of 0.01 eV, a dipole correction and a search for lower electronic states at each minimum and top. Structures, and every value that names no other method, are from r²SCAN+rVV10 on Γ alone, at its own lattice constant. The values of HSE06+rVV10, rev-vdW-DF2, RPBE are single points at those structures, and not their own minima or saddles. HSE06's rVV10 has our DFT code's own fitted damping. RPBE has no dispersion. Each value under energies includes the change that r²SCAN+rVV10 gave on a Γ-centred 3×3 k-mesh. The periodic cell is neutral, with one guest, and the sheet free-standing, with no substrate, metal film or field. Energies are static, with no zero-point or thermal terms, and with collinear spin and no spin–orbit coupling.", "search": "The learned potential PET-MAD-S 1.6 proposed the structures: it dropped the atom on up to ten spots of each face (or of one, where they're alike) and put it at 16 random places in the sheet, all within 2.5 Å of the defect's middle, and relaxed 14 ways through, of which 3 had their minima relaxed in DFT. The minima and tops given here were then relaxed in r²SCAN+rVV10, with every atom free and the cell fixed, the tops by a climbing elastic band. The atom was also dropped into the widest channel in r²SCAN+rVV10 itself. The path is the lowest over all those hops, which may be joined through copies by symmetry. Hops that looked far lower than the highest weren't climbed. No path was tried on which the atom stays behind in place of one of the sheet's, so a lower route may exist.", "lab_check": "The barriers are unchecked, as we found no measured one for a metal's passage through a known opening. Against related measurements, mostly on supported sheets or bulk crystals, r²SCAN+rVV10 missed two of our marks. Taking a top under the free atom's energy plus 0.3 eV as passable, it gave 4 of 5 reported outcomes (3 of them inferred with DFT's help), but not the only one that was blocked, Au at bilayer silica. For K on graphene it gave a binding 46% (0.46 eV) stronger, and a height just over 7% lower, than those on graphite, against marks of 25% and 7%. It met our marks on 6 bond lengths in graphene's holes (1.2% off on average; 4 are EXAFS fits of N-doped carbon powders) and on adatoms' sites and magnetism (5 of 6 right, but not Co's site).", "known_errors": "The search can miss a lower path or minimum. A second one, with other random starts and twice the effort, moved 5 of 58 random cases' barriers by over 0.1 eV: one down by 0.4 eV (53%), and four up by 8 to 14%. Another learned potential led DFT to a barrier over 0.1 eV lower in 2 of 27 (by 4 to 5%), and to such a deeper minimum in 1 of 28 (by 7% of its binding). Cells about twice as large moved 10 barriers by 0.05 eV on average (1.5% of their mean, but 45% of the smallest), and their binding energies by up to 7%, though the cases that depend most on the k-mesh weren't among them. In 4 cases VASP, on the same structures, differed by up to 0.02 eV in the barrier (at most 8%) and up to 0.13 eV in the binding energy (29% of that one).", "definitions": "A minimum counts if the guest has pulled none of the sheet's atoms from its place and lies within 3.3 Å of the defect's axis, or else only where no other was found. A landing is the lowest such one that an atom dropped from that side relaxed into, which can lie within the sheet, or at which the proposed paths stopped at over 2.2 Å from the middle on that side, if the way from there has the same top. A barrier is the path's top over that landing, so it leaves out the energy to get away again afterwards. The binding energy is the free atom's and the empty sheet's, less that of the deepest minimum that counts, which needn't lie on the path. A height is over the sheet's middle plane, as that lies about the atom. The solid metal is fcc Ni.", "empty_sheet": {"cell": "W27Se53", "unstrained_lattice_constant_A": 3.299, "faces_are_alike": false, "widest_straight_channel_radius_to_the_nuclei_A": 1.81, "cell_moment_muB": {"r²SCAN+rVV10": 0.0, "HSE06+rVV10": 0.0, "rev-vdW-DF2": 0.0, "RPBE": 0.0}, "highest_filled_and_lowest_empty_level_from_the_upper_vacuum_eV": {"r²SCAN+rVV10": [-5.37, -4.03], "HSE06+rVV10": [-5.6, -3.85]}, "about": "This is the lowest form that was found from starts near the plain cut. One whose atoms have hopped to other sites could be lower.", "largest_move_as_the_opening_relaxed_A": 0.21}, "free_atom_moment_muB": {"r²SCAN+rVV10": 2.0, "HSE06+rVV10": 2.0, "rev-vdW-DF2": 2.0, "RPBE": 2.0}, "energies": {"barrier_from_above_eV": {"r²SCAN+rVV10": 2.89, "HSE06+rVV10": 3.05, "rev-vdW-DF2": 2.94, "RPBE": 3.13}, "barrier_from_below_eV": {"r²SCAN+rVV10": 1.16, "HSE06+rVV10": 1.22, "rev-vdW-DF2": 1.19, "RPBE": 1.47}, "binding_energy_eV": {"r²SCAN+rVV10": 4.34, "HSE06+rVV10": 3.6, "rev-vdW-DF2": 4.52, "RPBE": 3.68}, "top_over_the_free_atom_eV": {"r²SCAN+rVV10": -1.45, "HSE06+rVV10": -0.54, "rev-vdW-DF2": -1.59, "RPBE": -0.54}, "deepest_minimum_over_the_solid_metal_eV": {"r²SCAN+rVV10": 0.51}, "top_over_the_solid_metal_eV": {"r²SCAN+rVV10": 3.4}, "deepest_minimum_over_an_adatom_on_the_perfect_sheet_eV": {"r²SCAN+rVV10": -1.74, "HSE06+rVV10": -1.81, "rev-vdW-DF2": -1.74, "RPBE": -1.67}, "top_over_an_adatom_on_the_perfect_sheet_eV": {"r²SCAN+rVV10": 1.15, "HSE06+rVV10": 1.24, "rev-vdW-DF2": 1.19, "RPBE": 1.47}}, "agreement": {"barrier_from_above": "The 4 functionals span 0.24 eV (8% of r²SCAN+rVV10's value), and agree on the sign.", "binding_energy": "The 4 functionals span 0.92 eV (21% of r²SCAN+rVV10's value), and agree on the sign.", "top_over_the_free_atom": "The 4 functionals span 1.05 eV (72% of r²SCAN+rVV10's value), and agree on the sign."}, "rates": {"about": "log₁₀ of the passages a second of an atom at the upper landing, by Arrhenius's law with an assumed, and not calculated, attempt frequency of 10¹³ per second. It leaves out getting away on the far side, and the atom's leaving by easier ways.", "at_100_C": {"r²SCAN+rVV10": -26.0, "HSE06+rVV10": -28.2, "rev-vdW-DF2": -26.7, "RPBE": -29.3, "spread_in_decades": 3.2}, "at_400_C": {"r²SCAN+rVV10": -8.6, "HSE06+rVV10": -9.8, "rev-vdW-DF2": -9.0, "RPBE": -10.4, "spread_in_decades": 1.8}}, "landing_from_above": {"height_A": 1.64, "nearest_neighbours_A": {"W": [2.47, 2.47, 2.47]}, "guest_hirshfeld_moment_muB": 0.0, "guest_bader_charge_e": -0.12, "largest_move_of_a_sheet_atom_A": 0.1, "cell_moment_muB": {"r²SCAN+rVV10": 0.0, "HSE06+rVV10": 0.0, "rev-vdW-DF2": 0.0, "RPBE": 0.0}, "highest_filled_and_lowest_empty_level_from_the_upper_vacuum_eV": {"r²SCAN+rVV10": [-5.25, -3.95], "HSE06+rVV10": [-5.48, -3.83]}}, "landing_from_below": {"height_A": -2.56, "nearest_neighbours_A": {"Se": [2.2, 2.2, 2.23], "W": [2.54]}, "guest_hirshfeld_moment_muB": 0.0, "guest_bader_charge_e": 0.23, "largest_move_of_a_sheet_atom_A": 0.17, "cell_moment_muB": {"r²SCAN+rVV10": 0.0, "HSE06+rVV10": 0.0, "rev-vdW-DF2": 0.0, "RPBE": 0.0}, "highest_filled_and_lowest_empty_level_from_the_upper_vacuum_eV": {"r²SCAN+rVV10": [-5.26, -4.02], "HSE06+rVV10": [-5.57, -3.87]}}, "top_of_the_path": {"height_A": -0.01, "nearest_neighbours_A": {"W": [2.27, 2.27, 2.28], "Se": [2.47, 2.47, 2.5, 2.5, 2.57, 2.62]}, "guest_hirshfeld_moment_muB": 0.0, "guest_bader_charge_e": -0.02, "largest_move_of_a_sheet_atom_A": 0.36, "cell_moment_muB": {"r²SCAN+rVV10": 0.0, "HSE06+rVV10": 0.0, "rev-vdW-DF2": 0.0, "RPBE": 0.0}, "highest_filled_and_lowest_empty_level_from_the_upper_vacuum_eV": {"r²SCAN+rVV10": [-4.78, -4.28], "HSE06+rVV10": [-5.03, -4.15]}, "energy_of_bending_the_sheet_alone_eV": 2.06}, "path": {"about": "From above to below, in r²SCAN+rVV10, without the finer mesh. Energies count from the landing from above, and the images' include the smearing's entropy.", "steps": [{"minimum_eV": 0.0, "height_A": 1.64, "nearest_neighbours_A": {"W": [2.47, 2.47, 2.47]}}, {"hop": "climbed", "top_eV": 2.85, "images_height_A": [1.64, 1.95, 2.34, 2.74, 2.82, 2.58, 2.01, 1.33, 0.87], "images_eV": [0.0, 0.81, 1.66, 2.32, 2.85, 2.57, 2.25, 1.95, 1.63], "images_cell_moment_muB": [0, 0, 0, 0, 0, 0, 0, 0, 0]}, {"minimum_eV": 1.63, "height_A": 0.87, "nearest_neighbours_A": {"Se": [2.25, 2.25, 2.27], "W": [2.3, 2.3, 2.41]}}, {"hop": "climbed", "top_eV": 2.91, "images_height_A": [0.87, 0.64, -0.01, -0.66, -0.95], "images_eV": [1.63, 1.85, 2.91, 2.08, 1.86], "images_cell_moment_muB": [0, 0, 0, 0, 0]}, {"minimum_eV": 1.86, "height_A": -0.95, "nearest_neighbours_A": {"Se": [2.24, 2.24, 2.27], "W": [2.29, 2.34, 2.34]}}, {"hop": "climbed", "top_eV": 2.88, "images_height_A": [-0.95, -1.22, -1.54, -1.82, -2.25, -2.56], "images_eV": [1.86, 1.99, 2.45, 2.88, 2.22, 1.73], "images_cell_moment_muB": [0, 0, 0, 0, 0, 0]}, {"minimum_eV": 1.73, "height_A": -2.56, "nearest_neighbours_A": {"Se": [2.2, 2.2, 2.23], "W": [2.54]}}], "crosses_this_far_from_the_axis_A": 3.7, "higher_paths_tops_eV": [3.08, 3.08]}, "structures": {"about": "Cartesian positions in Å, from r²SCAN+rVV10, of the guest and of 24 of the sheet's atoms about its way.", "cell": [[14.846, 8.572, 0.0], [-14.846, 8.572, 0.0], [0.0, 0.0, 17.0]], "empty": ["W 3.27 -1.89 -0.04", "Se 4.90 -2.83 1.66", "W 1.53 0.88 -0.10", "Se 3.18 0.00 1.62", "Se 3.28 0.02 -1.70", "W 4.92 0.96 0.00", "W -1.53 0.88 -0.10", "Se 0.00 0.00 -1.87", "Se -1.59 2.75 1.62", "Se -1.66 2.83 -1.70", "W 0.00 3.77 -0.04", "Se 1.59 2.75 1.62", "Se 1.66 2.83 -1.70", "Se 0.00 5.66 1.66", "W 3.29 3.78 0.00", "Se 4.93 2.85 1.68", "Se 4.95 2.86 -1.65", "Se -1.59 -2.75 1.62", "Se -1.62 -2.85 -1.70", "W 0.00 -1.77 -0.10", "Se 1.59 -2.75 1.62", "Se 1.62 -2.85 -1.70", "Se -3.18 0.00 1.62", "Se -3.28 0.02 -1.70"], "landing_from_above": ["Ni 0.00 0.00 1.54", "W 3.27 -1.89 -0.03", "Se 4.92 -2.84 1.66", "W 1.61 0.93 -0.09", "Se 3.22 0.00 1.64", "Se 3.31 0.01 -1.71", "W 4.93 0.95 0.00", "W -1.61 0.93 -0.09", "Se 0.00 0.00 -1.78", "Se -1.61 2.79 1.64", "Se -1.66 2.86 -1.71", "W 0.00 3.78 -0.03", "Se 1.61 2.79 1.64", "Se 1.66 2.86 -1.71", "Se 0.00 5.68 1.66", "W 3.29 3.80 0.00", "Se 4.93 2.85 1.67", "Se 4.95 2.86 -1.65", "Se -1.61 -2.79 1.64", "Se -1.65 -2.87 -1.71", "W 0.00 -1.86 -0.08", "Se 1.61 -2.79 1.64", "Se 1.65 -2.87 -1.71", "Se -3.22 0.00 1.64", "Se -3.31 0.01 -1.71"], "landing_from_below": ["Ni 1.71 0.98 -2.71", "W 3.27 -1.91 -0.06", "Se 4.90 -2.83 1.66", "W 1.52 0.87 -0.18", "Se 3.15 0.01 1.55", "Se 3.41 -0.05 -1.79", "W 4.94 0.97 -0.01", "W -1.53 0.89 -0.12", "Se -0.11 -0.07 -1.97", "Se -1.58 2.75 1.61", "Se -1.68 2.84 -1.72", "W -0.02 3.79 -0.06", "Se 1.58 2.72 1.55", "Se 1.66 2.98 -1.79", "Se 0.00 5.66 1.66", "W 3.31 3.79 -0.01", "Se 4.92 2.84 1.67", "Se 4.97 2.87 -1.67", "Se -1.58 -2.75 1.62", "Se -1.63 -2.88 -1.69", "W 0.01 -1.77 -0.12", "Se 1.59 -2.75 1.61", "Se 1.62 -2.87 -1.72", "Se -3.17 0.01 1.62", "Se -3.31 0.02 -1.69"], "top_of_the_path": ["Ni 3.20 1.85 -0.02", "W 3.27 -1.94 -0.03", "Se 4.93 -2.84 1.67", "W 1.22 0.71 -0.07", "Se 3.18 -0.04 1.61", "Se 3.26 -0.02 -1.64", "W 5.20 0.78 0.02", "W -1.61 0.85 -0.14", "Se -0.14 -0.08 -1.96", "Se -1.62 2.73 1.60", "Se -1.68 2.84 -1.72", "W -0.05 3.80 -0.03", "Se 1.55 2.77 1.61", "Se 1.61 2.83 -1.64", "Se 0.01 5.69 1.67", "W 3.28 4.12 0.02", "Se 4.95 2.86 1.64", "Se 4.96 2.87 -1.58", "Se -1.62 -2.77 1.61", "Se -1.68 -2.91 -1.74", "W -0.07 -1.82 -0.14", "Se 1.55 -2.76 1.60", "Se 1.62 -2.88 -1.72", "Se -3.20 -0.02 1.61", "Se -3.36 0.00 -1.74"]}, "notes_on_the_results": {"doubts": ["The path crosses the sheet about 3.7 Å from the defect's middle, and so beside the opening."]}, "run_times": ["relaxation with r²SCAN+rVV10 in our DFT code (3 atoms): 8 s on 8 vCPUs (AMD EPYC).", "starting structures, relaxed by the learned potential PET-MAD-S 1.6 (80 atoms): 46 s on 4 vCPUs (AMD EPYC).", "r²SCAN+rVV10 relaxations in our DFT code, with searches for lower electronic states, 25 runs (80 to 81 atoms): 137 to 822 s each on 16 vCPUs (AMD EPYC, Intel Xeon).", "a search for resting places and paths, by the learned potential PET-MAD-S 1.6 (81 atoms): 1,459 s on 8 vCPUs (AMD EPYC).", "r²SCAN+rVV10 climbing elastic band in our DFT code, with a search for lower electronic states at its top, 7 runs (81 atoms): 522 to 1,170 s each on 16 vCPUs (AMD EPYC, Intel Xeon).", "single points in our DFT code, with searches for lower electronic states, by r²SCAN+rVV10, rev-vdW-DF2, RPBE, 5 runs (1 to 81 atoms): 107 to 1,948 s each on 16 vCPUs (AMD EPYC, Intel Xeon).", "HSE06+rVV10 single point in our DFT code, started from r²SCAN+rVV10's, with searches for lower electronic states, 5 runs (1 to 81 atoms): 30 to 76 s each on one H200.", "single points in our DFT code, with searches for lower electronic states, by r²SCAN+rVV10 (80 atoms): 419 s on 16 vCPUs (Intel Xeon).", "r²SCAN+rVV10 relaxation of the solid metal in our DFT code (1 atoms): 8 s on 8 vCPUs (AMD EPYC)."]}